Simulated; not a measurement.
{"formula": "BiCdO3", "space_group": "R3", "property": "effective masses", "method": {"name": "r²SCAN without spin–orbit coupling or phonons, as the bare bands' conductivity masses, averaged over each edge's carriers at 300 K", "program": "The DFT code and BoltzTraP2 26.3.1", "known_error": "We have no test on bands as narrow as its holes', whose masses depend strongly on the functional, and whose real carriers often hop as small polarons, while in our tests the electrons' masses of 12 semiconductors were 8% off HSE06's."}, "notes": ["A carrier's mass is the harmonic mean over directions.", "The distance to the next band is the least at one k-point, among the states within 0.1 eV of the edge.", "Spin–orbit coupling on its heavy atoms can change the masses markedly.", "Coordinates of k are in the reciprocal axes of the conventional cell.", "The remaining notes are on the crystal's structure and ground state.", "The gap of an oxide of Zn, Cd, In or tetravalent Sn in r²SCAN is often half the real one."], "structure": {"cell": {"a": 5.816, "c": 14.757}, "sites": [["Bi", "3a", 0, 0, 0], ["Bi", "3a", 0, 0, 0.287], ["Cd", "3a", 0, 0, 0.5045], ["Cd", "3a", 0, 0, 0.7756], ["O", "9b", 0.013, 0.3828, 0.5547], ["O", "9b", 0.023, 0.7338, 0.3811]], "relaxed_in": "r²SCAN", "starting_structure": "a calculated one from the Materials Project"}, "values": {"electron_mass_mₑ": 2.1, "electron_masses_by_direction_mₑ": {"in the ab plane": 3.0, "along c": 1.3}, "electron_density_of_states_mass_mₑ": 2.3, "effective_density_of_conduction_states_at_300_K_per_cm3": 8.6e+19, "conduction_bottom_at": "Γ", "distance_to_the_next_conduction_band_eV": 2.37, "hole_mass_mₑ": 3.1, "hole_masses_by_direction_mₑ": {"in the ab plane": 3.1, "along c": 3.3}, "hole_density_of_states_mass_mₑ": 9.9, "effective_density_of_valence_states_at_300_K_per_cm3": 7.9e+20, "valence_top_at": "near k = (0, 0.29, 1.43)", "distance_to_the_next_valence_band_eV": 0.96}, "ground_state": {"method": "r²SCAN", "program": "dft", "energy_above_hull_meV_per_atom": 22, "magnetic_order": "none"}, "notes_on_the_results": {"notes": ["The remaining notes are on the crystal's structure and ground state.", "Another structure of this formula, one from our own calculations in space group R3 too but with its atoms arranged differently, lies 17 meV per atom below the crystal."]}, "run_times": {"this_property": ["r²SCAN single point with band energies, 2 runs (10 atoms, 4×4×4 k-mesh): 6 s (bands at 1 k-point) and 12 s (bands at 60 k-points) on 4 vCPUs (AMD EPYC).", "r²SCAN single point with band energies, 4 runs (10 atoms, 4×4×4 k-mesh): from 8 s (bands at 264 k-points) to 12 s (bands at 320 k-points) on 16 vCPUs (AMD EPYC), summing to 39 s.", "BoltzTraP2, band interpolation and Boltzmann transport (10 atoms, 2 bands, 582 irreducible k-points): 6 s on 4 vCPUs (Intel Xeon).", "Together these used 12 vCPU-minutes."]}}